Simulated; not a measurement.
{"title": "Electromigration: the electrons' wind on dissolved Sn as it jumps into a vacancy of Nb", "method": "Plane-wave PAW DFT, at 570 eV with a Fermi–Dirac smearing of 0.1 eV and no spin–orbit coupling, in a cell of 64 sites at the cold lattice. r²SCAN relaxed this named jump's ends, from shaken starts, and its path, by a nudged elastic band of five images, and searched its start and top for lower electronic states. Other routes through the crystal weren't searched here. On a spline through that band, and with no further relaxation, 11 images (half of them by symmetry) gave self-consistent Hamiltonians on 5×5×5 k-points, which the program projected on s, p and d orbitals on 2×2×2. The highest energy is that of a parabola through the top three. The wind is from our own script, and not from that program. It sets each Hamiltonian into the infinite crystal, solves for the scattered waves at the Fermi level (broadened by 0.06 eV) to all orders, fills them as a current would with one relaxation time for all, and sums their work on the atom and its yielding neighbours. Between images it interpolates the Hamiltonians by a cubic, and takes more points of that wherever the force peaks. PBEsol, RPBE and LAK take the same path, scaled to each one's own volume of the crystal, and start from the same spin state. This is a jump in the bulk, whereas atoms in a thin line mostly move along its boundaries and faces. LAK's energies aren't given.", "our tests": "From cells of 64 sites to ones of 108 or 125, r²SCAN's K changed by 1 to 11% for the own atoms of Al, Cu and Mo, by 9 µΩ·cm (over half of a value near zero) for Rh's, and by 40% for Ni in NiAl. From about 100 sites to twice as many, it changed by 7% for that jump and by 4% for one of Al in CuAl2. Twice as many images changed it by 2% or less for Mn in Cu and Nb in Al3Nb, by 3 and 12 µΩ·cm (17% and nearly all, of values near zero) for Ir in IrAl and Rh in RhSi, and by 6 to 48% for Co in Cu, Rh, Ir, W and Co2Si, whose electronic state seems to switch on the way. A band of 11 images changed it by at most 5% in five crooked jumps, and twice the broadening raised Mo's by 11%. On unrelaxed jumps in PBEsol, a rough second route through the program's own linear response gave the force at the top within about 15% in Cu and Al and 35% in Mo. The single relaxation time is untested, and matters most where electrons and holes nearly cancel.", "lab check": "This method missed its lab check. Against 14 firmly measured effective charges times resistivities, nearly all in noble or simple metals, the main method had the wrong sign in 1 (sodium, whose cold cell distorted), and erred by a factor of 1.7 on average, with a wrong sign counted as tenfold. Against 14 less certain ones it had the wrong sign in 4, and the factor was 3.3. In transition metals its sign was wrong in 3 of 4. Most measurements include the direct force, and laboratories differ severalfold. We found none for Ru, Mo, Rh, Ir, W or a compound.", "host": {"formula": "Nb", "structure": "bcc", "space group": "Im-3m (229)", "a, b and c in r²SCAN, Å": [3.304, 3.304, 3.304]}, "jump": {"sites": "from the Nb site to another", "length, Å": 2.86, "in units of a, b and c": [0.5, 0.5, 0.5]}, "result": {"about": "K is the current's work over the whole jump, divided by the jump's length, the charge e and the current density. It's negative where the atom is pushed along the electrons' flow, towards the anode, and K over the metal's resistivity is the wind's part of this jump's effective charge Z*. The field's direct force isn't in it. An element's measured Z* combines all the jumps that carry it through the crystal, and a solute's also has the flow of vacancies around it.", "the wind's coefficient K, in µΩ·cm, for a current along the jump": {"r²SCAN": 82, "PBEsol": 84, "RPBE": 87, "LAK": 88}, "K with the Fermi level 0.05 eV lower and higher, in r²SCAN": [78, 88], "direction": "As calculated, with the current along the jump, the wind pushes it against the electrons' flow in each method, and their range is 7% of their mean. K's real sign may be the opposite, since this method often had the wrong sign against the few, uncertain measurements in transition metals.", "the size of its mean force at 10 MA/cm², in r²SCAN, eV/µm": 0.082, "the highest energy over the start, with no current, eV": {"r²SCAN": 0.89, "PBEsol": 0.77, "RPBE": 0.7}, "rates": {"about": "The common logarithm of (kT/h) exp(−E/kT), per second, for this jump once the vacancy is there, with the highest energy as E. The prefactor is assumed, so it may be a power of ten or two off. In our tests, larger cells changed such barriers by up to 7%, or by up to about 2.5 powers of ten at 105 °C.", "105 °C": {"r²SCAN": 1.0, "PBEsol": 2.6, "RPBE": 3.6}, "400 °C": {"r²SCAN": 6.5, "PBEsol": 7.4, "RPBE": 7.9}}}, "along the path, in r²SCAN": {"the atom's progress along the jump at each image, Å": [0.09, 0.31, 0.57, 0.85, 1.14, 1.43, 1.73, 2.02, 2.3, 2.55, 2.78], "energy at each image, eV": [0.0, 0.11, 0.34, 0.62, 0.82, 0.89, 0.82, 0.62, 0.34, 0.11, 0.0], "K in each stretch between images, µΩ·cm": [120, 125, 103, 64, 38, 38, 63, 102, 126, 124], "its nearest atoms in r²SCAN, Å": {"at the start": ["6 Nb at 2.94", "1 Nb at 3.02", "3 Nb at 3.17", "2 Nb at 3.33", "1 Nb at 3.34"], "at the top": ["6 Nb at 2.85"]}, "the whole defect's resistivity, µΩ·cm per at.%": {"by our script, with Ziman's formula, along the jump": {"at the start": 8.84, "at the middle image": 8.34}, "at the start, as a mean over directions": {"by that formula": 9.24, "by the program's own solver, in r²SCAN": 9.22}}}, "series": ["The electrons' wind on dissolved Sn in conductors for wiring", "The electrons' wind on atoms that jump 2.86 Å into a vacancy of Nb"], "structures, in r²SCAN": {"crystal": {"primitive vectors, Å": [[-1.6522, 1.6522, 1.6522], [1.6522, -1.6522, 1.6522], [1.6522, 1.6522, -1.6522]], "atoms, Å": ["Nb 0 0 0"], "supercell, in primitive vectors": [[4, 0, 0], [0, 4, 0], [0, 0, 4]]}, "the jump's two sites, Å": [[0.0, 0.0, 0.0], [1.6522, 1.6522, 1.6522]], "the atom and its nearest at the start, from its first site": ["Sn 0.049 0.05 0.05", "Nb 1.69 1.689 -1.75", "Nb 1.692 -1.743 1.696", "Nb -1.749 1.692 1.694", "Nb -1.678 -1.676 1.689", "Nb -1.681 1.685 -1.683", "Nb 1.687 -1.677 -1.681", "Nb -1.697 -1.696 -1.696", "Nb 0.075 3.218 0.076", "Nb 3.217 0.077 0.081", "Nb 0.072 0.073 3.224", "Nb -3.283 -0.009 -0.01", "Nb -0.007 -3.282 -0.008", "Nb -0.01 -0.01 -3.288", "Nb 3.269 3.269 0.024", "Nb 0.025 3.27 3.269", "Nb 3.272 0.023 3.271"], "the atom and its nearest at the top, from its first site": ["Sn 0.826 0.826 0.826", "Nb 1.674 -1.761 1.673", "Nb -0.022 3.412 -0.021", "Nb 3.416 -0.019 -0.017", "Nb -1.764 1.671 1.669", "Nb 1.671 1.668 -1.766", "Nb -0.019 -0.016 3.418", "Nb -1.584 -1.583 1.613", "Nb 3.236 3.235 0.039", "Nb 0.037 3.236 3.236", "Nb 1.616 -1.584 -1.584", "Nb -1.586 1.614 -1.585", "Nb 3.238 0.038 3.238", "Nb 3.242 3.241 3.235", "Nb -1.59 -1.589 -1.583", "Nb 0.026 -3.331 0.024", "Nb -3.332 0.025 0.023", "Nb 1.627 4.983 1.628", "Nb 4.984 1.628 1.629", "Nb 0.02 0.022 -3.332", "Nb 1.632 1.63 4.984"]}, "run_times": ["r²SCAN relaxation of the perfect crystal (1 atoms): 4 s on 8 vCPUs (AMD EPYC).", "r²SCAN relaxations and nudged elastic band in the DFT code (63 atoms): 15,370 s on 16 vCPUs (Intel Xeon Platinum 8175M).", "r²SCAN single points along a jump, with their models in local orbitals, in the DFT code (63 atoms): 1,705 s on 16 vCPUs (Intel Xeon Platinum 8488C).", "PBEsol stresses of the perfect crystal, for its volume, in the DFT code (1 atoms): 7 s on 8 vCPUs (AMD EPYC).", "PBEsol single points along a jump, with their models in local orbitals, in the DFT code (63 atoms): 823 s on 16 vCPUs (Intel Xeon 6975P-C).", "RPBE stresses of the perfect crystal, for its volume, in the DFT code (1 atoms): 7 s on 8 vCPUs (AMD EPYC).", "RPBE single points along a jump, with their models in local orbitals, in the DFT code (63 atoms): 540 s on 16 vCPUs (AMD EPYC 9R45).", "LAK stresses of the perfect crystal, for its volume, in the DFT code (1 atoms): 10 s on 8 vCPUs (AMD EPYC).", "LAK single points along a jump, with their models in local orbitals, in the DFT code (63 atoms): 2,181 s on 16 vCPUs (AMD EPYC 9755).", "r²SCAN residual resistivity in the DFT code (63 atoms): 153 s on 16 vCPUs (AMD EPYC)."]}